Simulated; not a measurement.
{"formula": "Pb(SeH)I", "space_group": "P6_3mc", "property": "refractive index and optical absorption", "method": {"name": "r²SCAN with spin–orbit coupling, by independent particles, with the shift that would give HSE06's gap without the coupling, and without excitons, local fields or phonons", "program": "dft", "known_error": "In our tests it missed 15 measured gaps of compounds of Tl, Pb or Bi by 0.4 eV on average, mostly too low, and eight refractive indices were 4% too high."}, "notes": ["Each transition is smeared by 0.1 eV, which limits how well an onset is placed.", "Local fields would lower the index and the absorption most for light polarised perpendicular to its layers. In our tests on four layered semiconductors, that index less the one within the layers was 0.2 to 0.6 too high, so a large birefringence may be half the real one, and a small one many times too small or of the wrong sign.", "In our tests on five halides of Tl or Pb, HSE06's gap with the coupling was 0.4 to 1.0 eV narrower than the measured one.", "The remaining notes are on the crystal's structure and ground state.", "Without spin–orbit coupling, the gap in r²SCAN+rVV10 of a compound of Pb, Bi or Po can be far wider than the real one, as it is in PbTe and Bi₂Te₃.", "With spin–orbit coupling a gap in r²SCAN+rVV10 is usually too narrow, so it needn't be nearer the real one than the gap without."], "structure": {"cell": {"a": 4.719, "c": 12.78}, "sites": [["Pb", "2b", "1/3", "2/3", 0], ["H", "2a", 0, 0, 0.2139], ["Se", "2a", 0, 0, 0.0991], ["I", "2b", "1/3", "2/3", 0.3487]], "relaxed_in": "r²SCAN+rVV10", "starting_structure": "a calculated one, made by putting other elements into a structure from the Materials Project or the Crystallography Open Database and relaxing it with the learned potential PET-OMat"}, "values": {"refractive_index_at_long_wavelengths": 2.53, "electronic_permittivity": 6.41, "refractive_index_at_589_nm": 2.87, "refractive_index_at_589_nm_by_polarisation": {"across c": 2.99, "along c": 2.62}, "birefringence_at_long_wavelengths": 0.217, "birefringence_at_589_nm": 0.377, "abbe_number": null, "onset_of_direct_absorption_at_1_per_μm_eV": 2.54, "onset_above_band_gap_eV": 0.78, "onset_of_direct_absorption_at_10_per_μm_eV": 2.74, "direct_absorption_at_589_nm_per_μm": 0, "efficiency_of_an_ideal_solar_cell_0.5_μm_thick_by_direct_absorption_percent": 7.4}, "ground_state": {"method": "r²SCAN+rVV10", "program": "dft", "energy_above_hull_meV_per_atom": 53, "magnetic_order": "none"}, "notes_on_the_results": {"notes": ["Every transition is moved up by 0.36 eV, which without the coupling would make the least direct gap 3.15 eV, as in HSE06. The coupling narrows r²SCAN's least direct gap by 0.62 eV, to 2.18 eV, which the shift makes 2.53 eV. It narrows r²SCAN's band gap by 0.61 eV, and the same change turns the 2.37 eV in HSE06 into 1.76 eV.", "Some polarisation reaches 1 per μm at 2.53 eV, and at 2.64 eV all of them do, a spread of 0.11 eV. By axis, it is first reached at 2.53 eV across c and 2.64 eV along c.", "Up to 10 eV, the mean ε₂, smoothed by 0.1 eV, has peaks of 8.8 at 3.4 eV, 8.1 at 4.9 eV and 3.4 at 8.3 eV.", "The mean index rises by 0.5179 from 656 to 486 nm, for an Abbe number of 3.6, which doesn't count, since the crystal absorbs at or near those wavelengths.", "Sunlight (AM1.5G) offers 20.8 mA/cm² above the band gap of 1.76 eV, of which a film 500 nm thick on a mirror, with no reflection at its front, absorbs 5.6 by direct transitions. With only the radiative loss of a perfect absorber with that gap, a film's efficiency would be 7.4%. With so indirect a gap a real film also absorbs with a phonon's help, as silicon does, and could be far more efficient.", "Without the coupling, by the same functional and shift, absorption would reach 1 per μm at 3.15 eV, which is 0.78 eV above its band gap of 2.37 eV; the spread between polarisations would be 0.08 eV; the index at 589 nm would be 2.64; a film's efficiency would be 2.1%."]}, "run_times": {"this_property": ["r²SCAN single point, 2 runs (8 atoms): 8 s (50 k-points) and 18 s (192 k-points) on 4 vCPUs (Intel Xeon).", "r²SCAN single point with band energies, 3 runs (8 atoms, 50 k-points): from 11 s (bands at 10 k-points) to 19 s (bands at 46 k-points) on 4 vCPUs (Intel Xeon), summing to 47 s.", "HSE06 single point with band energies (8 atoms, 50 k-points, bands at 4 k-points): 19 s on 16 vCPUs (AMD EPYC).", "r²SCAN+SOC single point with band energies (8 atoms, 50 k-points, with a search for the band edges over many further k-points): 14 s on 16 vCPUs (Intel Xeon).", "r²SCAN+SOC single point with independent-particle optics (8 atoms, 108 k-points, 13,500-point k-mesh for the optics, 184 bands): 19 min on 16 vCPUs (Intel Xeon).", "r²SCAN single point with independent-particle optics (8 atoms, 108 k-points, 13,500-point k-mesh for the optics, 92 bands): 2.2 min on 16 vCPUs (Intel Xeon).", "r²SCAN single point with independent-particle optics (8 atoms, 108 k-points, 92 bands, k·p interpolation between the k-points): 39 s on 4 vCPUs (Intel Xeon).", "Together these used 6.0 vCPU-hours."]}}